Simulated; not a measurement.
{"formula": "Cu6SnWS8", "space_group": "F-43m", "property": "point defect", "of": {"defect": "Co on Sn's site"}, "method": {"name": "HSE06 supercell at one k-point, with the atoms held where r²SCAN left them after a search in PBEsol, and corrected for its size", "program": "VASP 6.6.1, with our DFT code for the band gap and the permittivities, and pydefect 0.10.1 for the correction", "known_error": "Twelve levels of V to Ni in five semiconductors, none an oxide or halide, lay 0.2 eV too near the valence band on average and up to 0.75."}, "notes": ["Where Co has a partly filled d or f shell, its levels are less sure, since its structures and spins are r²SCAN's, and a hybrid too can misplace such a shell.", "Only the nearest neighbours are listed, so longer bonds may be left out.", "The remaining notes are on the crystal's structure and ground state.", "r²SCAN puts Cu's and Ag's filled d levels too high, so such a compound's gap is typically 0.6 to 1.1 eV too narrow, and can close."], "caution": "Some of these results are doubtful; see the notes after them.", "values": {"host_band_gap_eV": 1.6, "stable_charges": [0, -1, -2], "transition_levels": [{"charges": "0/-1", "above_valence_band_eV": 0.49, "below_conduction_band_eV": 1.11}, {"charges": "-1/-2", "above_valence_band_eV": 0.96, "below_conduction_band_eV": 0.64}]}, "structure": {"cell": {"a": 10.808}, "sites": [["Cu", "24f", 0.2515, 0, 0], ["Sn", "4c", 0.25, 0.25, 0.25], ["W", "4a", 0, 0, 0], ["S", "16e", 0.3803, 0.3803, 0.3803], ["S", "16e", 0.8795, 0.8795, 0.8795]], "relaxed_in": "r²SCAN", "starting_structure": "a calculated one from the Materials Cloud three-dimensional crystals database, as copied in the data set Massive Atomic Diversity"}, "ground_state": {"method": "r²SCAN", "program": "our DFT code", "energy_above_hull_meV_per_atom": 0, "magnetic_order": "none"}, "notes_on_the_results": {"notes": ["Charges from +1 to −3 were calculated, in a supercell of 64 atoms whose images lie 10.8 Å apart. There, at one mean-value k-point, away from Γ, VASP relaxed 22 defect structures with PBEsol, and then, with r²SCAN, the best at each charge that the defect held. A relaxation stops, often at its first step in the second functional, once it is predicted to gain under 4 meV more in the first or 8 meV in the second, and that gain is counted. One that runs out of steps may have up to 50 meV left. The size correction (after Kumagai and Oba) uses a static permittivity of 8.4.", "VASP then ran HSE06 on four of the defect's structures and on the perfect cell, with the atoms held. Those are the states that were stable in r²SCAN or might become so, and the hybrid hasn't tested any other charge. The valence-band top is the perfect cell's highest level, moved by r²SCAN's step from its k-point to the true top, and the gap of 1.6 eV is HSE06's by our DFT code. These values leave out spin–orbit coupling, which narrows the ground state's gap by 0.03 eV.", "As the Fermi level rises through the gap, the defect's charge goes from 0 to −1, then −2. (0/−1) lies 0.49 eV above the valence-band top and 1.11 eV below the conduction-band bottom. (−1/−2) lies 0.96 eV above the valence-band top and 0.64 eV below the conduction-band bottom. No positive state was found to be stable in the gap.", "Counting from the valence-band top, the study from r²SCAN's energies, in the same gap, has (+1/0) at 0.38 eV; (0/−1) at 1.09 eV; (−1/−2) at 1.44 eV. Not all of that study's levels are settled.", "At a charge of −1, with two unpaired electrons and 81% of the atoms' spin on one Co, it has 4 S at 2.27 Å, where Sn had 4 S at 2.44 Å. At a charge of −2, with three unpaired electrons and 90% of the atoms' spin on one Co, it has 4 S at 2.31 Å, where Sn had 4 S at 2.44 Å. At a charge of 0, with one unpaired electron and 63% of the atoms' spin on one Co, it has 4 S at 2.25 Å, where Sn had 4 S at 2.44 Å.", "The remaining notes are on the crystal's structure and ground state.", "Learned potentials relaxed some other structures of this formula and put them higher, and DFT didn't calculate them, so one may still be lower."]}, "run_times": {"this_property": ["Our DFT code, r²SCAN single point (16 atoms, 3×3×3 k-mesh): 11 s on 4 vCPUs (AMD EPYC).", "Our DFT code, HSE06 single point (16 atoms, 4×4×4 k-mesh): 38 s on 16 vCPUs (AMD EPYC).", "Our DFT code, r²SCAN single point with band energies (16 atoms, 4×4×4 k-mesh, bands at 4 k-points): 13 s on 4 vCPUs (AMD EPYC).", "Our DFT code, r²SCAN DFPT Γ-point phonons, permittivity and Born charges with their ground state (16 atoms, 5×5×5 k-mesh, further k-points of its own for the field's response): 98 s on 16 vCPUs (AMD EPYC).", "pydefect, finite-size charge corrections, 27 runs: 2 to 3 s each on 4 vCPUs (AMD EPYC), summing to 61 s.", "Its runs, timed or not, include those on the perfect crystal, and the semilocal search for the defect's structures."]}}